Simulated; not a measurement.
{"material": "amorphous SiO₂/largely crystalline HfO₂ with an oxide layer of 75% Ga and 25% Eu", "family": "dipole layers between amorphous silica and largely crystalline hafnia", "design": {"dopant": "Eu", "codopant": "Ga", "share": 75}, "added_cations_1e14_per_cm2": {"Eu": 1.81, "Ga": 5.44}, "method": "Learned potentials made this structure. NEP89 quenched the two films, and PET-MAD relaxed them, and then, with every mass set to 25 u, melted the middle of the stack at 5000 K, held it at 3200 K for 4.5 ps, cooled it to 1400 K in 9 ps and then to 100 K, and relaxed it. r²SCAN in VASP at 420 eV (PAW, Γ point, dipole correction) then relaxed it for up to 12 steps, towards 0.12 eV/Å. Atoms tagged 0 stayed where the potentials put them, and those tagged 2 moved as one body. A threshold shift is the vacuum step of a blank, which is the same stack with a layer of HfO₂, less this stack's. The learned potential is poor for open 4f shells, so it melted Y in place of Eu, and only the DFT relaxation tells the two apart. There Eu is trivalent, with its 4f electrons held in the core, so their levels are left out of the gap. Our DFT code has no PAW file of Eu, Gd or Yb with 4f in the core, so VASP calculated these cells. The undoped ones are our DFT code's.", "check_against_measurements": "This method missed its check: for six elements, differences between mean shifts were 0.32 V off, where 0.25 was allowed and predicting no change gives 0.44. That supports a large change's direction, and not its size. The other quantities are unchecked. No measured shift was compared for Eu. No measured shift was compared for Ga.", "limits": "There is no silicon channel, gate metal or fixed charge, and the layer was put at the interface by hand. The potentials have no explicit long-range electrostatics. PET-MAD's energies favour large dipoles more than r²SCAN's do, so it probably exaggerates differences between layers. The slab's free faces can set its gap. The melt's height is fixed by an assumed volume for each oxide, which the added thickness mostly repeats.", "note": "This is one small glass. Its step scatters from glass to glass by 0.6 to 1.2 V, depending on the layer, so only the mean of many is a prediction. A state's shares are of its weight inside VASP's PAW spheres, and another division would give other shares.", "zero_of_the_shifts": "The blank only adds HfO₂ to HfO₂, which should shift nothing, yet its vacuum step lies 0.26 ± 0.05 V from that of the stack with no layer, for an unknown cause. So the zero of these shifts is unsure by about that much, and those from the blank were mostly more negative than the measured ones. This layer's mean shift is negative from the blank and positive from the stack with no layer, so the calculation doesn't show which way it moves a threshold.", "threshold_shift_of_all_cells_V": {"mean": -0.096, "standard_error": 0.076, "cells": 128, "mean_from_the_stack_with_no_layer": 0.169}, "r2SCAN": {"vacuum_step_hafnia_less_silica_eV": -1.285, "slab_gap_eV": 3.98, "highest_filled_state_shares": {"Si": 0.0, "O": 0.85, "Hf": 0.02, "Eu": 0.09, "Ga": 0.04}, "lowest_empty_state_shares": {"Si": 0.0, "O": 0.18, "Hf": 0.74, "Eu": 0.01, "Ga": 0.06}, "threshold_shift_V": -0.195, "largest_force_left_eV_per_angstrom": 0.099, "dopants": {"Eu": {"effective_coordination_number": 4.7, "oxygen_bond_angstrom": 2.3, "share_of_its_oxygens_on_Si": 0.4, "share_of_its_oxygens_on_Hf": 0.5}, "Ga": {"effective_coordination_number": 4.22, "oxygen_bond_angstrom": 1.881, "share_of_its_oxygens_on_Si": 0.36, "share_of_its_oxygens_on_Hf": 0.59}}, "Si_O_Si_bridges": 44, "oxygens_on_one_Si": 8, "O_O_bonds": 0}, "structure_from_the_learned_potentials": {"cell_angstrom": [10.5, 10.5, 29.0], "elements": "Si O Si O O O O O O Si O O Si O O O Si O O O Si O O O Si O O O O O Si O Si Si Si Si Si Si O O O O O Si Si O O O Si O O Si O Si Si O O Si O Si O O O O Si O O O O O Si O O Hf O O O O O O O O Hf Hf O Hf O O Hf O O O O O O O O O Hf Hf Hf Hf Hf Hf Hf O Hf O O O O O Hf Hf Hf Hf O O O Hf O O O Hf O O O Hf O O O O O Hf Hf O O O O Hf O Hf O O O O O Eu O O Ga Eu O O O Ga Ga O O Ga O Ga Ga O", "tags": "00101001100001000111111100000101000011100011011011010110011001000110111021122122111211212121211222121211122111121121221122221122221212211212122111111111111111111111", "positions_angstrom": [[4.132, 8.754, 6.117], [2.688, 8.373, 5.415], [9.903, 8.183, 13.186], [7.721, 10.191, 6.478], [9.453, 7.456, 14.565], [3.812, 10.216, 6.725], [1.936, 1.716, 6.236], [3.942, 3.295, 10.198], [2.801, 7.62, 13.219], [5.612, 3.394, 6.829], [0.353, 2.418, 8.325], [10.269, 0.332, 6.832], [8.254, 7.881, 8.653], [9.407, 2.574, 10.493], [8.756, 3.938, 8.088], [3.432, 5.638, 8.536], [9.342, 2.672, 8.919], [4.263, 9.574, 12.594], [1.988, 5.492, 11.982], [7.058, 5.072, 12.496], [3.131, 6.616, 12.024], [5.688, 5.417, 10.276], [8.466, 2.973, 12.826], [1.086, 6.289, 9.769], [0.407, 1.832, 6.787], [3.043, 1.366, 8.505], [9.001, 9.326, 8.635], [4.945, 4.82, 6.406], [0.233, 7.231, 5.737], [8.583, 8.87, 12.478], [9.237, 6.753, 6.175], [3.287, 7.37, 10.536], [8.638, 3.799, 6.461], [2.546, 6.866, 9.16], [3.883, 5.871, 6.98], [1.753, 7.31, 6.263], [0.599, 5.939, 11.276], [6.956, 3.443, 12.511], [4.608, 0.781, 10.579], [9.83, 2.774, 5.96], [2.514, 5.866, 6.085], [5.71, 3.415, 8.433], [0.487, 2.575, 12.714], [2.05, 2.106, 12.606], [7.04, 8.724, 6.259], [6.279, 0.776, 12.803], [2.186, 1.628, 11.049], [8.46, 1.379, 8.441], [5.452, 3.815, 9.963], [0.489, 9.356, 13.472], [4.424, 7.41, 7.005], [7.44, 8.449, 11.43], [5.634, 8.903, 5.455], [5.952, 5.966, 11.789], [9.769, 3.236, 11.91], [9.16, 6.843, 7.798], [8.917, 5.226, 5.748], [3.441, 1.751, 10.039], [8.0, 7.521, 10.2], [3.354, 1.25, 6.937], [6.888, 8.104, 7.781], [10.026, 4.773, 11.493], [7.098, 3.296, 6.164], [4.581, 2.198, 6.425], [8.854, 0.055, 7.591], [2.122, 0.792, 13.574], [6.492, 9.62, 10.896], [1.863, 7.658, 7.882], [6.374, 7.473, 12.204], [4.501, 5.89, 12.527], [5.362, 10.462, 11.765], [8.114, 7.74, 5.512], [9.158, 1.624, 23.53], [6.673, 1.611, 18.083], [0.0, 0.967, 18.92], [6.349, 1.622, 23.581], [9.159, 5.126, 23.528], [7.998, 8.478, 20.007], [1.419, 3.373, 21.769], [3.914, 8.622, 23.531], [8.068, 1.606, 19.922], [2.851, 5.18, 19.966], [1.431, 8.566, 18.114], [10.453, 10.371, 23.157], [6.0, 3.118, 13.747], [4.318, 3.506, 19.349], [3.909, 1.629, 23.526], [5.204, 5.472, 18.877], [7.786, 1.623, 22.058], [7.578, 10.179, 18.035], [3.95, 6.872, 21.572], [0.089, 5.3, 19.79], [9.165, 8.624, 23.531], [8.216, 2.986, 17.864], [7.066, 1.649, 15.984], [3.906, 5.126, 23.532], [6.348, 5.122, 23.582], [3.944, 3.38, 21.572], [5.846, 5.219, 16.8], [5.203, 6.873, 23.157], [3.691, 0.287, 16.111], [2.538, 5.124, 22.056], [9.252, 3.5, 19.442], [9.222, 6.869, 19.412], [4.084, 7.002, 19.489], [6.669, 3.373, 21.768], [10.456, 6.873, 23.153], [10.47, 8.618, 19.434], [2.59, 10.256, 17.97], [4.997, 0.374, 17.638], [2.695, 6.927, 17.994], [9.195, 3.372, 21.574], [1.495, 5.173, 18.405], [1.573, 1.864, 18.143], [7.786, 5.123, 22.057], [4.097, 10.45, 19.432], [9.198, 10.372, 21.573], [1.099, 5.124, 23.579], [8.078, 5.131, 19.838], [9.044, 10.246, 19.476], [1.099, 1.622, 23.585], [6.355, 8.624, 23.583], [6.672, 10.372, 21.765], [5.198, 3.373, 23.155], [0.326, 3.493, 18.102], [2.83, 3.582, 17.999], [6.674, 6.874, 21.771], [5.206, 10.371, 23.156], [1.422, 10.374, 21.769], [3.949, 10.37, 21.574], [5.433, 9.936, 15.181], [9.199, 6.874, 21.571], [5.534, 3.319, 17.719], [2.541, 8.624, 22.057], [2.535, 1.624, 22.058], [4.363, 1.89, 15.193], [5.322, 1.686, 19.71], [1.425, 6.875, 21.763], [0.145, 9.248, 16.634], [10.449, 3.372, 23.157], [8.252, 7.468, 17.604], [7.79, 8.623, 22.058], [1.106, 8.622, 23.58], [5.738, 7.355, 16.569], [2.774, 1.641, 19.834], [1.9, 1.4, 16.254], [0.197, 6.677, 17.577], [0.3, 0.573, 15.055], [0.007, 7.226, 12.035], [6.446, 3.054, 11.006], [2.445, 9.451, 13.36], [4.768, 8.033, 14.57], [5.275, 8.615, 19.09], [2.779, 8.679, 19.937], [4.472, 5.037, 15.407], [4.275, 3.548, 14.38], [6.661, 8.52, 17.783], [2.925, 9.154, 15.225], [3.059, 3.234, 13.089], [9.622, 7.69, 16.339], [7.488, 4.724, 15.926], [8.29, 3.09, 15.956], [6.027, 1.156, 14.563], [9.738, 2.265, 15.39]]}, "structure_after_r2SCAN": {"cell_angstrom": [10.5, 10.5, 29.0], "elements": "Si O Si O O O O O O Si O O Si O O O Si O O O Si O O O Si O O O O O Si O Si Si Si Si Si Si O O O O O Si Si O O O Si O O Si O Si Si O O Si O Si O O O O Si O O O O O Si O O Hf O O O O O O O O Hf Hf O Hf O O Hf O O O O O O O O O Hf Hf Hf Hf Hf Hf Hf O Hf O O O O O Hf Hf Hf Hf O O O Hf O O O Hf O O O Hf O O O O O Hf Hf O O O O Hf O Hf O O O O O Eu O O Ga Eu O O O Ga Ga O O Ga O Ga Ga O", "tags": "00101001100001000111111100000101000011100011011011010110011001000110111021122122111211212121211222121211122111121121221122221122221212211212122111111111111111111111", "positions_angstrom": [[4.132, 8.754, 6.117], [2.688, 8.373, 5.415], [9.937, 8.325, 13.088], [7.721, 10.191, 6.478], [9.47, 7.622, 14.469], [3.812, 10.216, 6.725], [1.936, 1.716, 6.236], [3.926, 3.384, 10.166], [2.856, 7.729, 13.192], [5.612, 3.394, 6.829], [0.353, 2.418, 8.325], [10.269, 0.332, 6.832], [8.254, 7.881, 8.653], [9.428, 2.616, 10.494], [8.756, 3.938, 8.088], [3.432, 5.638, 8.536], [9.342, 2.672, 8.919], [4.3, 9.705, 12.576], [1.999, 5.596, 12.02], [7.13, 5.189, 12.386], [3.157, 6.699, 12.015], [5.697, 5.502, 10.212], [8.46, 3.037, 12.814], [1.1, 6.264, 9.765], [0.407, 1.832, 6.787], [3.043, 1.366, 8.505], [9.001, 9.326, 8.635], [4.945, 4.82, 6.406], [0.233, 7.231, 5.737], [8.606, 8.995, 12.389], [9.237, 6.753, 6.175], [3.287, 7.419, 10.51], [8.638, 3.799, 6.461], [2.546, 6.866, 9.16], [3.883, 5.871, 6.98], [1.753, 7.31, 6.263], [0.614, 5.988, 11.286], [6.977, 3.565, 12.454], [4.634, 0.896, 10.561], [9.83, 2.774, 5.96], [2.514, 5.866, 6.085], [5.71, 3.415, 8.433], [0.475, 2.535, 12.738], [2.09, 2.209, 12.593], [7.04, 8.724, 6.259], [6.314, 0.918, 12.776], [2.196, 1.727, 11.037], [8.46, 1.379, 8.441], [5.443, 3.895, 9.934], [0.524, 9.505, 13.344], [4.424, 7.41, 7.005], [7.436, 8.543, 11.389], [5.634, 8.903, 5.455], [5.979, 6.067, 11.722], [9.785, 3.26, 11.921], [9.16, 6.843, 7.798], [8.917, 5.226, 5.748], [3.444, 1.831, 10.016], [7.971, 7.55, 10.198], [3.354, 1.25, 6.937], [6.888, 8.104, 7.781], [10.083, 4.795, 11.548], [7.098, 3.296, 6.164], [4.581, 2.198, 6.425], [8.854, 0.055, 7.591], [2.24, 0.916, 13.572], [6.503, 9.728, 10.866], [1.863, 7.658, 7.882], [6.366, 7.579, 12.179], [4.533, 5.945, 12.463], [5.394, 10.591, 11.745], [8.114, 7.74, 5.512], [9.163, 1.973, 23.413], [6.672, 1.949, 18.001], [0.071, 0.996, 18.566], [6.354, 1.97, 23.464], [9.164, 5.475, 23.411], [7.981, 8.817, 19.888], [1.424, 3.722, 21.652], [3.919, 8.971, 23.414], [8.152, 1.944, 19.805], [2.813, 5.508, 19.865], [1.412, 8.909, 18.015], [10.458, 10.72, 23.04], [5.99, 3.307, 13.677], [4.273, 3.815, 19.234], [3.914, 1.978, 23.409], [5.146, 5.76, 18.814], [7.791, 1.972, 21.941], [7.558, 10.521, 17.965], [3.955, 7.221, 21.455], [0.039, 5.633, 19.701], [9.17, 8.973, 23.414], [8.158, 3.389, 17.796], [7.118, 1.943, 15.919], [3.911, 5.475, 23.415], [6.353, 5.471, 23.465], [3.949, 3.728, 21.455], [5.83, 5.493, 16.747], [5.208, 7.222, 23.04], [3.705, 0.505, 16.022], [2.543, 5.473, 21.939], [9.186, 3.895, 19.371], [9.218, 7.207, 19.306], [4.051, 7.328, 19.377], [6.674, 3.722, 21.651], [10.461, 7.222, 23.036], [10.452, 8.901, 19.338], [2.647, 10.521, 17.853], [4.988, 0.746, 17.561], [2.64, 7.251, 17.925], [9.2, 3.721, 21.457], [1.458, 5.463, 18.334], [1.57, 2.136, 18.015], [7.791, 5.472, 21.94], [4.111, 10.776, 19.33], [9.203, 10.72, 21.456], [1.104, 5.472, 23.462], [8.023, 5.514, 19.756], [9.053, 10.556, 19.367], [1.104, 1.971, 23.468], [6.36, 8.973, 23.466], [6.677, 10.721, 21.648], [5.203, 3.722, 23.038], [0.323, 3.716, 18.192], [2.796, 3.907, 17.876], [6.679, 7.223, 21.654], [5.211, 10.72, 23.039], [1.427, 10.722, 21.652], [3.954, 10.719, 21.457], [5.481, 10.152, 15.189], [9.204, 7.223, 21.454], [5.501, 3.627, 17.624], [2.546, 8.973, 21.94], [2.54, 1.972, 21.941], [4.387, 2.128, 15.152], [5.338, 2.022, 19.631], [1.43, 7.224, 21.646], [0.174, 9.47, 16.474], [10.454, 3.721, 23.04], [8.259, 7.802, 17.51], [7.796, 8.972, 21.942], [1.111, 8.97, 23.463], [5.716, 7.599, 16.617], [2.763, 1.956, 19.709], [1.926, 1.651, 16.148], [0.161, 6.929, 17.504], [0.264, 0.882, 14.943], [0.001, 7.307, 11.968], [6.453, 3.146, 10.967], [2.462, 9.562, 13.337], [4.83, 8.172, 14.529], [5.252, 8.95, 19.028], [2.772, 9.013, 19.843], [4.504, 5.328, 15.307], [4.283, 3.784, 14.329], [6.671, 8.839, 17.751], [2.972, 9.323, 15.191], [3.03, 3.395, 13.066], [9.642, 7.914, 16.234], [7.454, 5.056, 15.818], [8.299, 3.437, 15.888], [6.05, 1.37, 14.534], [9.824, 2.681, 15.421]]}, "run_times": ["melt and quench of 2 cells with the learned potential PET-MAD, 64 runs (164 atoms): 3,142 to 5,667 s each on 4 vCPUs (AMD EPYC).", "r²SCAN relaxation in VASP, 128 runs (164 atoms): 1,102 to 7,473 s each on 16 vCPUs (AMD EPYC, Intel Xeon).", "HSE06 single point in VASP, 4 runs (164 atoms): 1,458 to 1,995 s each on 16 vCPUs (AMD EPYC, Intel Xeon)."]}